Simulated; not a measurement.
{"formula": "Y3Rh2", "space_group": "I4/mcm", "property": "orbital make-up of the electronic states", "method": {"name": "r²SCAN, with Löwdin's projections of the states", "program": "our DFT code", "known_error": "In our tests on 61 crystals, our DFT code and VASP agreed within 0.05 eV on a centre and 1 point on a share nine times in ten, but another choice of orbitals often changes a share by 10 to 60% of itself, and typically moves a centre by 0.1 eV, or by 0.3 for an early metal's d and 0.7 for a metal's p."}, "notes": ["Our DFT code projects the states on free atoms' orbitals, made orthogonal by Löwdin's method, and our own script averages over energy, so counts and shares are approximate.", "A shell's centre is the mean energy of the middle 80% of its filled states, over all its element's atoms, and its marks are the means around their 10% and 90% points. Its count includes its share of the bonds, so a formally empty shell has one too.", "Energies are from the Fermi level, and states are counted down to −12 eV, or −17 for Y 4d. A shell may have gaps between its marks, so its centre is a mean and needn't be a level. Weight in a distant band can pull a mark far out, and the centre too.", "Densities of states are of both spins, and are converged to about 5%, except beside narrow peaks and in dips. Those at the Fermi level are averaged over about 0.1 eV, so beside a steep edge they take in its tail.", "The rest of the states lies in shells that aren't named, such as most elements' outer s, or in no orbital, as between the atoms. Most metals' empty p shells aren't projected on, so their neighbours' counts and shares take in part of that weight.", "The d shell of Y is wide enough to take in part of the neighbours' states, so its weight in the filled states and at the Fermi level can be too high."], "values": {"filled_shells": {"Y 4d": {"electrons_per_atom": 1.9, "centre_eV": -2.19, "lower_mark_eV": -3.5, "upper_mark_eV": -0.4}, "Rh 4d": {"electrons_per_atom": 8.5, "centre_eV": -2.5, "lower_mark_eV": -3.4, "upper_mark_eV": -1.6}}, "states_at_the_fermi_level_per_eV_per_atom": 0.58, "mean_states_per_eV_per_atom_in_ranges_from_the_fermi_level": {"−1.5 to 0 eV": 0.5, "−0.3 to 0 eV": 0.5, "0 to 0.3 eV": 0.81, "0 to 1.5 eV": 0.92}, "shares_at_the_fermi_level_percent": {"Y 4d": 67, "Rh 4d": 14, "the rest": 19}, "states_at_the_fermi_level_per_eV_per_atom_of_its_element": {"Y 4d": 0.64, "Rh 4d": 0.21}}, "structure": {"cell": {"a": 11.244, "c": 25.226}, "sites": [["Y", "4b", 0, 0.5, 0.25], ["Y", "8g", 0, 0.5, 0.1127], ["Y", "8h", 0.1484, 0.6484, 0], ["Y", "32m", 0.0766, 0.203, 0.0712], ["Y", "32m", 0.0803, 0.21, 0.3068], ["Rh", "4a", 0, 0, 0.25], ["Rh", "4c", 0, 0, 0], ["Rh", "8f", 0, 0, 0.133], ["Rh", "8h", 0.4023, 0.9023, 0], ["Rh", "16l", 0.1536, 0.6536, 0.3113], ["Rh", "16l", 0.1781, 0.6781, 0.1066]], "relaxed_in": "r²SCAN", "starting_structure": "a calculated one from the Materials Project"}, "ground_state": {"method": "r²SCAN", "program": "our DFT code", "energy_above_hull_meV_per_atom": 10, "magnetic_order": "none"}, "notes_on_the_results": {"notes": ["Within 1.5 eV of the Fermi level the density of states, per eV and atom and averaged over about 0.1 eV, is highest (1.09) at +0.35 eV. Within 1.5 eV of the Fermi level it is lowest (0.41) at −0.65 eV."]}, "run_times": {"this_property": ["Our DFT code, r²SCAN single point with density of states (70 atoms, 4×4×4 k-mesh, 7×7×7 k-mesh for the density of states): 11 min on 16 vCPUs (AMD EPYC)."]}}